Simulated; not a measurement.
{"formula": "Ni8Zn2As", "space_group": "Immm", "property": "orbital make-up of the electronic states", "method": {"name": "r²SCAN, with Löwdin's projections of the states", "program": "our DFT code", "known_error": "In our tests on 61 crystals, our DFT code and VASP agreed within 0.05 eV on a centre and 1 point on a share nine times in ten, but another choice of orbitals often changes a share by 10 to 60% of itself, and typically moves a centre by 0.1 eV, or by 0.3 for an early metal's d and 0.7 for a metal's p."}, "notes": ["Our DFT code projects the states on free atoms' orbitals, made orthogonal by Löwdin's method, and our own script averages over energy, so counts and shares are approximate.", "A shell's centre is the mean energy of the middle 80% of its filled states, over all its element's atoms, and its marks are the means around their 10% and 90% points. Its count includes its share of the bonds, so a formally empty shell has one too.", "In our tests against measurement (in arXiv:1505.05245 and arXiv:2007.11150), r²SCAN put the d states of Zn and Cd 1.6 to 3.2 eV too high.", "Energies are from the Fermi level, and states are counted down to −12 eV, or −17 for Zn 3d, As 4s and As 4p. A shell may have gaps between its marks, so its centre is a mean and needn't be a level. Weight in a distant band can pull a mark far out, and the centre too.", "Densities of states are of both spins, and are converged to about 5%, except beside narrow peaks and in dips. Those at the Fermi level are averaged over about 0.1 eV, so beside a steep edge they take in its tail.", "The rest of the states lies in shells that aren't named, such as most elements' outer s, or in no orbital, as between the atoms. Most metals' empty p shells aren't projected on, so their neighbours' counts and shares take in part of that weight."], "caution": "The crystal's structure or ground state is in some doubt; see the notes after the results.", "structure": {"cell": {"a": 4.052, "b": 5.183, "c": 12.128}, "sites": [["Ni", "4g", 0, 0.2575, 0], ["Ni", "4i", 0, 0, 0.1775], ["Ni", "8l", 0, 0.2408, 0.3516], ["Zn", "4j", 0.5, 0, 0.3191], ["As", "2b", 0, 0.5, 0.5]], "relaxed_in": "r²SCAN", "starting_structure": "a calculated one from the Alexandria database"}, "values": {"filled_shells": {"Ni 3d": {"electrons_per_atom": 8.9, "centre_eV": -1.74, "lower_mark_eV": -3.5, "upper_mark_eV": -0.5}, "Zn 3d": {"electrons_per_atom": 10.0, "centre_eV": -7.18, "lower_mark_eV": -7.4, "upper_mark_eV": -6.5}, "As 4s": {"electrons_per_atom": 1.6, "centre_eV": -12.77, "lower_mark_eV": -13.4, "upper_mark_eV": -6.7}, "As 4p": {"electrons_per_atom": 3.8, "centre_eV": -5.42, "lower_mark_eV": -7.4, "upper_mark_eV": -2.1}}, "states_at_the_fermi_level_per_eV_per_atom": 0.75, "mean_states_per_eV_per_atom_in_ranges_from_the_fermi_level": {"−1.5 to 0 eV": 2.04, "−0.3 to 0 eV": 1.14, "0 to 0.3 eV": 0.54, "0 to 1.5 eV": 0.42}, "shares_at_the_fermi_level_percent": {"Ni 3d": 87, "As 4p": 3, "the rest": 9}, "states_at_the_fermi_level_per_eV_per_atom_of_its_element": {"Ni 3d": 0.89, "Zn 3d": 0.015, "As 4s": 0.027, "As 4p": 0.28}}, "ground_state": {"method": "r²SCAN", "program": "our DFT code", "energy_above_hull_meV_per_atom": 88, "magnetic_order": "antiferromagnetic", "kind_of_order_is_decided_in_this_method": false}, "notes_on_the_results": {"notes": ["Within 1.5 eV of the Fermi level the density of states, per eV and atom and averaged over about 0.1 eV, is highest (2.78) at −0.85 eV. Within 1.5 eV of the Fermi level it is lowest (0.30) at +1.25 eV.", "The remaining notes are on the crystal's structure and ground state.", "The magnetic order is undecided, since the lowest states are too close to rank with confidence. DFT often gives a metal weak moments that the real one lacks, so this one's may not be real."]}, "run_times": {"this_property": ["Our DFT code, r²SCAN single point with density of states (22 atoms, 189 k-points, 1,248-point k-mesh for the density of states, spin-polarised): 77 s on 16 vCPUs (AMD EPYC)."]}}